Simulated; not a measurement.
{"formula": "C18H20CuN2O10S2", "space_group": "P-1", "property": "Bader charges", "method": {"name": "r²SCAN+rVV10, with Bader's analysis of the density", "program": "our DFT code", "known_error": "In our tests on over 100 crystals, our DFT code's and VASP's mean charges of an element differed by 0.01 e in the median, and by about 0.3 e at most, in perchlorates, where our DFT code's match a calculation with all the electrons."}, "notes": ["Sites are numbered by element in the order of the structure's list, and are given only where an element's atoms differ by 0.05 e or more.", "A Bader charge is not an oxidation state: in a salt it's usually smaller, and in an alloy it also counts how the atoms share the space.", "Our own script averages the atoms' charges, and gives any maximum of the density on a bond between two like atoms of a non-metal or metalloid to those atoms.", "The remaining notes are on the crystal's structure and ground state.", "r²SCAN binds monovalent Cu in oxides too weakly against divalent Cu and the metal, by about 0.1 eV for each Cu atom in our test against measurement. So it makes Cu₂O unstable against CuO and Cu, though the real one is stable.", "Without a U, the gap in r²SCAN+rVV10 of a compound with moments on an open d shell can be several times too narrow.", "r²SCAN+rVV10 can choose the wrong magnetic order, or give one to a crystal that really has none."], "caution": "The crystal's structure or ground state is in some doubt; see the notes after the results.", "values": {"mean_charges_e": {"N": -1.33, "H": 0.16, "Cu": 1.15, "C": 0.46, "O": -1.25, "S": 1.24}, "charges_of_unlike_sites_e": {"H1": 0.09, "H2": 0.66, "H3": 0.14, "H4": 0.06, "H5": 0.13, "H6": 0.11, "H7": 0.11, "H8": 0.11, "H9": 0.15, "H10": 0.08, "C1": 1.77, "C2": -0.21, "C3": 0.52, "C4": 1.73, "C5": 0.01, "C6": 0.01, "C7": 0.0, "C8": 0.53, "C9": -0.21, "O1": -1.24, "O2": -1.25, "O3": -1.2, "O4": -1.33, "O5": -1.24}, "mean_basin_volumes_Å3": {"N": 12.2, "H": 5.5, "Cu": 11.4, "C": 8.9, "O": 16.6, "S": 16.6}}, "structure": {"cell": {"a": 6.712, "b": 7.114, "c": 11.715, "alpha": 104.28, "beta": 90.98, "gamma": 110.03}, "sites": [["N", "2i", 0.2641, 0.1545, 0.9462], ["H", "2i", 0.0286, 0.2128, 0.4201], ["H", "2i", 0.0813, 0.6588, 0.8087], ["H", "2i", 0.1315, 0.7742, 0.4601], ["H", "2i", 0.2276, 0.9862, 0.5926], ["H", "2i", 0.2041, 0.6265, 0.0098], ["H", "2i", 0.3538, 0.3506, 0.7119], ["H", "2i", 0.3943, 0.2991, 0.3785], ["H", "2i", 0.4209, 0.0571, 0.376], ["H", "2i", 0.4827, 0.1753, 0.0793], ["H", "2i", 0.4949, 0.2656, 0.5121], ["Cu", "1a", 0, 0, 0], ["C", "2i", 0.0052, 0.8741, 0.2012], ["C", "2i", 0.1335, 0.8218, 0.5561], ["C", "2i", 0.2269, 0.2018, 0.8459], ["C", "2i", 0.2211, 0.5053, 0.2144], ["C", "2i", 0.3641, 0.6743, 0.0526], ["C", "2i", 0.3905, 0.3123, 0.7917], ["C", "2i", 0.4006, 0.625, 0.1569], ["C", "2i", 0.4634, 0.2149, 0.9971], ["C", "2i", 0.4871, 0.2246, 0.4156], ["O", "2i", 0.0572, 0.8314, 0.2897], ["O", "2i", 0.0414, 0.4087, 0.1437], ["O", "2i", 0.1344, 0.9816, 0.1412], ["O", "2i", 0.2648, 0.7623, 0.7543], ["O", "2i", 0.2449, 0.499, 0.3167], ["S", "2i", 0.2467, 0.6728, 0.6198]], "relaxed_in": "r²SCAN+rVV10", "starting_structure": "a measured one from the Crystallography Open Database"}, "ground_state": {"method": "r²SCAN+rVV10", "program": "our DFT code", "energy_above_hull_meV_per_atom": 219, "magnetic_order": "ferromagnetic", "kind_of_order_is_decided_in_this_method": false}, "notes_on_the_results": {"notes": ["The remaining notes are on the crystal's structure and ground state.", "Its volume ends 8% smaller than in the measured structure from which it began. The calculation leaves out thermal and zero-point expansion.", "The magnetic order is undecided, since the lowest states are too close to rank with confidence."]}, "run_times": {"this_property": ["Our DFT code, r²SCAN+rVV10 single point with Bader charges (53 atoms, 108 k-points, spin-polarised): 86 s on 16 vCPUs (AMD EPYC)."]}}